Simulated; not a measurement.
{"material": "amorphous SiO₂/largely crystalline HfO₂ with an oxide layer of 50% Li and 50% Sr", "family": "dipole layers between amorphous silica and largely crystalline hafnia", "design": {"dopant": "Sr", "codopant": "Li", "share": 50}, "added_cations_1e14_per_cm2": {"Li": 3.63, "Sr": 3.63}, "method": "Learned potentials made this structure. NEP89 quenched the two films, and PET-MAD relaxed them, and then, with every mass set to 25 u, melted the middle of the stack at 5000 K, held it at 3200 K for 4.5 ps, cooled it to 1400 K in 9 ps and then to 100 K, and relaxed it. r²SCAN at 500 eV (PAW, Γ point, dipole correction) then relaxed it for up to 12 steps, towards 0.12 eV/Å. Atoms tagged 0 stayed where the potentials put them, and those tagged 2 moved as one body. The undoped stacks' and crystalline oxides' values were calculated beforehand in the DFT code, with the same PAW files. A threshold shift is the vacuum step of a blank, which is the same stack with a layer of HfO₂, less this stack's.", "check_against_measurements": "This method missed its check: for six elements, differences between mean shifts were 0.32 V off, where 0.25 was allowed and predicting no change gives 0.44. That supports a large change's direction, and not its size. The other quantities are unchecked. No measured shift was compared for Li. Measured with Sr alone, in other stacks: the most negative of five caps of unknown dose (Kirsch et al., Applied Physics Letters, 2008), whose shifts were 0.25 to 0.6 V in size (Sivasubramani et al., VLSI Symposium 2007).", "limits": "There is no silicon channel, gate metal or fixed charge, and the layer was put at the interface by hand. The potentials have no explicit long-range electrostatics. PET-MAD's energies favour large dipoles more than r²SCAN's do, so it probably exaggerates differences between layers. The slab's free faces can set its gap. The melt's height is fixed by an assumed volume for each oxide, which the added thickness mostly repeats.", "note": "This is one small glass. Its step scatters from glass to glass by 0.6 to 1.2 V, depending on the layer, so only the mean of many is a prediction. A state's shares are as the DFT code divides it among the atoms, and another division would give other shares.", "zero_of_the_shifts": "The blank only adds HfO₂ to HfO₂, which should shift nothing, yet its vacuum step lies 0.26 ± 0.05 V from that of the stack with no layer, for an unknown cause. So the zero of these shifts is unsure by about that much, and those from the blank were mostly more negative than the measured ones.", "threshold_shift_of_all_cells_V": {"mean": -0.884, "standard_error": 0.082, "cells": 128, "mean_from_the_stack_with_no_layer": -0.619}, "r2SCAN": {"vacuum_step_hafnia_less_silica_eV": 1.4, "slab_gap_eV": 3.018, "highest_filled_state_shares": {"Si": 0.0, "O": 0.93, "Hf": 0.04, "Sr": 0.01, "Li": 0.02}, "lowest_empty_state_shares": {"Si": 0.26, "O": 0.71, "Hf": 0.0, "Sr": 0.0, "Li": 0.03}, "threshold_shift_V": -2.772, "largest_force_left_eV_per_angstrom": 0.118, "dopants": {"Li": {"effective_coordination_number": 3.54, "oxygen_bond_angstrom": 1.979, "share_of_its_oxygens_on_Si": 0.31, "share_of_its_oxygens_on_Hf": 0.69}, "Sr": {"effective_coordination_number": 4.82, "oxygen_bond_angstrom": 2.502, "share_of_its_oxygens_on_Si": 0.38, "share_of_its_oxygens_on_Hf": 0.75}}, "Si_O_Si_bridges": 45, "oxygens_on_one_Si": 6, "O_O_bonds": 0}, "structure_from_the_learned_potentials": {"cell_angstrom": [10.5, 10.5, 28.0], "elements": "Si Si Si O Si O Si O O O O Si Si Si Si O O Si O Si Si O O Si O Si O O Si O O Si O Si O Si Si O Si Si Si O O O O O O O O Si O O O O Si O O O O O O O O O O O O O O O O O O Hf Hf O O O O O O O O O Hf O O O O O O O O Hf O O O Hf O Hf O O Hf O Hf Hf Hf O O O Hf O O Hf Hf O O Hf O O Hf Hf O O O Hf Hf O O Hf Hf O Hf O O O O Hf Hf O O Hf O O Sr O O Li O O Li Li O Sr Sr Li Sr O", "tags": "10111100011101110101110110100110100001000111000001010100100100000101011121111211211122212221211122121122112222222211222211212111121121211212122111111111111111", "positions_angstrom": [[3.259, 6.913, 11.423], [4.583, 10.281, 6.092], [5.888, 5.786, 10.965], [0.551, 1.509, 10.838], [0.136, 8.877, 11.808], [8.4, 3.938, 10.042], [7.96, 3.932, 8.478], [3.571, 0.845, 5.334], [2.392, 4.998, 7.596], [1.972, 8.0, 15.284], [5.93, 6.814, 9.69], [8.641, 5.222, 11.036], [2.43, 1.911, 5.851], [2.958, 2.963, 12.631], [4.995, 2.989, 10.434], [2.801, 0.811, 9.79], [4.439, 0.126, 7.695], [0.851, 5.17, 12.752], [9.932, 1.533, 7.35], [7.0, 1.817, 12.56], [9.509, 0.98, 11.205], [4.596, 5.998, 11.883], [4.771, 2.489, 8.873], [1.942, 0.673, 11.198], [5.716, 4.368, 10.256], [3.667, 1.329, 8.497], [3.018, 6.685, 9.783], [2.744, 3.464, 5.423], [8.448, 7.494, 6.649], [9.94, 4.938, 11.924], [9.535, 10.087, 11.988], [3.612, 7.319, 6.379], [2.004, 6.089, 12.11], [7.721, 10.218, 5.911], [0.664, 5.128, 5.73], [2.115, 6.365, 8.428], [6.062, 6.389, 8.118], [8.596, 1.983, 12.057], [2.249, 4.91, 5.971], [8.604, 1.15, 8.204], [9.87, 1.815, 5.747], [3.56, 3.264, 11.133], [0.019, 8.43, 10.237], [8.795, 6.492, 10.067], [9.361, 3.34, 5.409], [0.924, 1.578, 5.282], [7.606, 2.42, 8.019], [9.434, 7.773, 7.927], [8.337, 8.736, 5.609], [9.979, 7.247, 9.32], [4.711, 6.505, 7.258], [5.958, 2.026, 11.288], [7.852, 10.403, 7.523], [0.002, 7.747, 12.883], [9.651, 4.77, 6.153], [9.295, 4.494, 7.726], [0.628, 6.179, 8.978], [6.132, 10.405, 5.565], [3.072, 6.178, 5.323], [6.978, 3.026, 13.657], [4.128, 8.732, 5.793], [7.008, 7.414, 7.343], [8.808, 6.131, 5.819], [6.715, 4.896, 8.107], [2.352, 7.602, 7.389], [1.54, 9.73, 11.704], [8.712, 0.802, 5.167], [3.603, 8.242, 12.204], [2.51, 1.845, 7.478], [8.944, 0.808, 9.701], [7.269, 5.625, 11.828], [1.512, 3.657, 12.749], [8.561, 1.72, 22.759], [3.024, 6.908, 18.755], [8.392, 0.148, 18.707], [4.438, 8.608, 19.171], [9.802, 9.114, 15.193], [8.531, 3.471, 20.805], [1.937, 1.985, 18.424], [5.44, 8.725, 15.281], [0.877, 8.706, 22.833], [1.877, 8.487, 18.806], [7.17, 1.816, 18.95], [2.053, 5.168, 18.334], [4.686, 5.208, 21.289], [8.565, 8.712, 22.769], [8.528, 10.459, 20.813], [9.317, 8.762, 19.029], [5.806, 3.462, 20.993], [3.316, 1.713, 22.771], [8.534, 6.97, 20.804], [4.394, 1.747, 19.195], [0.561, 6.965, 21.004], [3.168, 3.52, 18.683], [5.648, 1.369, 15.584], [9.742, 5.203, 19.216], [3.317, 8.703, 22.759], [7.275, 6.961, 22.385], [4.386, 3.424, 17.066], [9.941, 5.216, 21.29], [9.791, 3.536, 17.105], [6.701, 10.138, 17.679], [7.27, 3.466, 22.385], [3.282, 6.942, 20.811], [8.664, 6.837, 18.541], [2.709, 10.392, 18.626], [9.941, 8.711, 21.302], [3.276, 10.465, 20.814], [3.277, 3.453, 20.805], [3.315, 5.199, 22.765], [9.942, 1.714, 21.297], [0.875, 1.714, 22.828], [0.872, 5.214, 22.823], [7.273, 10.463, 22.393], [5.344, 8.668, 17.259], [9.958, 6.822, 16.971], [0.554, 3.464, 21.007], [2.026, 10.46, 22.403], [6.126, 8.709, 22.817], [0.555, 10.461, 21.019], [8.416, 3.466, 18.593], [5.789, 5.354, 17.46], [6.12, 5.212, 22.814], [1.18, 10.358, 17.313], [8.562, 5.22, 22.756], [0.189, 7.439, 15.047], [5.648, 1.54, 17.612], [7.334, 5.174, 18.739], [6.871, 7.266, 17.542], [2.025, 6.956, 22.396], [0.286, 1.676, 17.158], [0.518, 1.727, 15.239], [4.685, 1.713, 21.295], [9.001, 0.724, 16.932], [6.123, 1.719, 22.818], [9.737, 1.718, 19.19], [6.872, 3.403, 16.926], [4.693, 8.707, 21.292], [5.566, 3.318, 15.108], [5.801, 10.463, 21.009], [6.676, 0.382, 13.123], [2.025, 3.46, 22.394], [5.807, 6.958, 20.994], [4.542, 5.201, 19.161], [7.693, 10.052, 15.18], [5.683, 5.286, 15.425], [0.392, 5.428, 14.268], [0.801, 10.216, 15.389], [2.72, 1.326, 12.464], [3.981, 3.207, 13.819], [0.892, 1.98, 8.798], [0.31, 5.131, 17.666], [4.234, 6.868, 17.125], [3.993, 6.873, 14.554], [4.401, 10.275, 13.828], [0.354, 8.718, 17.728], [9.468, 3.392, 14.668], [4.118, 10.433, 17.252]]}, "structure_after_r2SCAN": {"cell_angstrom": [10.5, 10.5, 28.0], "elements": "Si Si Si O Si O Si O O O O Si Si Si Si O O Si O Si Si O O Si O Si O O Si O O Si O Si O Si Si O Si Si Si O O O O O O O O Si O O O O Si O O O O O O O O O O O O O O O O O O Hf Hf O O O O O O O O O Hf O O O O O O O O Hf O O O Hf O Hf O O Hf O Hf Hf Hf O O O Hf O O Hf Hf O O Hf O O Hf Hf O O O Hf Hf O O Hf Hf O Hf O O O O Hf Hf O O Hf O O Sr O O Li O O Li Li O Sr Sr Li Sr O", "tags": "10111100011101110101110110100110100001000111000001010100100100000101011121111211211122212221211122121122112222222211222211212111121121211212122111111111111111", "positions_angstrom": [[3.247, 6.902, 11.381], [4.583, 10.281, 6.092], [5.884, 5.802, 10.965], [0.521, 1.458, 10.848], [0.134, 8.835, 11.772], [8.38, 3.967, 10.038], [7.96, 3.932, 8.478], [3.571, 0.845, 5.334], [2.392, 4.998, 7.596], [1.898, 8.043, 15.118], [5.933, 6.82, 9.681], [8.628, 5.251, 11.027], [2.43, 1.911, 5.851], [2.908, 3.0, 12.557], [4.974, 3.008, 10.423], [2.751, 0.793, 9.762], [4.439, 0.126, 7.695], [0.834, 5.162, 12.703], [9.932, 1.533, 7.35], [6.93, 1.75, 12.513], [9.479, 0.916, 11.205], [4.595, 6.027, 11.87], [4.771, 2.489, 8.873], [1.927, 0.657, 11.211], [5.707, 4.383, 10.261], [3.667, 1.329, 8.497], [3.038, 6.655, 9.746], [2.744, 3.464, 5.423], [8.448, 7.494, 6.649], [9.913, 4.92, 11.902], [9.48, 9.992, 11.924], [3.612, 7.319, 6.379], [2.032, 6.025, 12.058], [7.721, 10.218, 5.911], [0.664, 5.128, 5.73], [2.115, 6.365, 8.428], [6.062, 6.389, 8.118], [8.543, 1.91, 12.031], [2.249, 4.91, 5.971], [8.604, 1.15, 8.204], [9.87, 1.815, 5.747], [3.516, 3.294, 11.059], [0.107, 8.466, 10.163], [8.813, 6.533, 10.078], [9.361, 3.34, 5.409], [0.924, 1.578, 5.282], [7.606, 2.42, 8.019], [9.434, 7.773, 7.927], [8.337, 8.736, 5.609], [10.0, 7.263, 9.318], [4.711, 6.505, 7.258], [5.922, 2.005, 11.227], [7.852, 10.403, 7.523], [-0.014, 7.596, 12.716], [9.651, 4.77, 6.153], [9.295, 4.494, 7.726], [0.626, 6.175, 8.962], [6.132, 10.405, 5.565], [3.072, 6.178, 5.323], [6.907, 2.986, 13.567], [4.128, 8.732, 5.793], [7.008, 7.414, 7.343], [8.808, 6.131, 5.819], [6.715, 4.896, 8.107], [2.352, 7.602, 7.389], [1.506, 9.744, 11.783], [8.712, 0.802, 5.167], [3.538, 8.265, 12.093], [2.51, 1.845, 7.478], [8.948, 0.781, 9.683], [7.266, 5.662, 11.818], [1.433, 3.625, 12.639], [8.365, 1.654, 22.581], [2.834, 6.842, 18.591], [8.227, 0.081, 18.541], [4.249, 8.569, 18.989], [9.724, 9.083, 14.864], [8.334, 3.405, 20.626], [1.774, 1.925, 18.244], [5.332, 8.612, 15.145], [0.68, 8.64, 22.654], [1.712, 8.424, 18.64], [7.0, 1.742, 18.776], [1.886, 5.104, 18.118], [4.489, 5.142, 21.111], [8.368, 8.646, 22.59], [8.332, 10.393, 20.634], [9.15, 8.7, 18.868], [5.609, 3.395, 20.814], [3.119, 1.646, 22.593], [8.338, 6.904, 20.625], [4.202, 1.657, 19.002], [0.364, 6.898, 20.825], [2.997, 3.463, 18.504], [5.506, 1.335, 15.419], [9.577, 5.136, 19.017], [3.12, 8.637, 22.581], [7.078, 6.895, 22.207], [4.238, 3.373, 16.895], [9.745, 5.15, 21.112], [9.622, 3.459, 16.917], [6.542, 10.069, 17.513], [7.073, 3.4, 22.207], [3.086, 6.876, 20.633], [8.505, 6.779, 18.401], [2.565, 10.328, 18.448], [9.745, 8.645, 21.124], [3.079, 10.399, 20.636], [3.08, 3.386, 20.627], [3.118, 5.133, 22.587], [9.745, 1.648, 21.119], [0.678, 1.648, 22.649], [0.675, 5.148, 22.645], [7.076, 10.397, 22.215], [5.188, 8.6, 17.122], [9.82, 6.831, 16.809], [0.357, 3.398, 20.828], [1.83, 10.393, 22.224], [5.929, 8.643, 22.638], [0.358, 10.395, 20.841], [8.249, 3.404, 18.428], [5.639, 5.317, 17.348], [5.924, 5.146, 22.636], [1.037, 10.285, 17.133], [8.365, 5.154, 22.578], [0.127, 7.421, 14.938], [5.482, 1.463, 17.457], [7.168, 5.115, 18.616], [6.716, 7.217, 17.428], [1.828, 6.89, 22.218], [0.135, 1.6, 17.0], [0.437, 1.679, 15.079], [4.488, 1.647, 21.116], [8.88, 0.585, 16.753], [5.926, 1.653, 22.64], [9.56, 1.657, 18.998], [6.727, 3.347, 16.802], [4.496, 8.641, 21.114], [5.49, 3.306, 15.023], [5.604, 10.396, 20.83], [6.57, 0.312, 13.032], [1.829, 3.394, 22.215], [5.61, 6.892, 20.816], [4.354, 5.134, 18.992], [7.581, 9.909, 15.05], [5.625, 5.27, 15.312], [0.416, 5.4, 14.226], [0.69, 10.185, 15.209], [2.738, 1.351, 12.422], [3.895, 3.355, 13.732], [0.914, 1.797, 8.856], [0.131, 5.069, 17.472], [4.083, 6.803, 16.976], [3.878, 6.767, 14.474], [4.229, 10.243, 13.915], [0.177, 8.681, 17.625], [9.412, 3.352, 14.509], [3.957, 10.358, 17.034]]}, "run_times": ["melt and quench of 2 cells with the learned potential PET-MAD, 64 runs (158 atoms): 2,682 to 5,552 s each on 4 vCPUs (AMD EPYC, Intel Xeon).", "r²SCAN relaxation, 128 runs (158 atoms): 75 to 1,528 s each on 16 vCPUs (AMD EPYC, Intel Xeon).", "HSE06 single point, 4 runs (158 atoms): 374 to 922 s each on 16 vCPUs (AMD EPYC, Intel Xeon)."]}